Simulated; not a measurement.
{"title": "Dissociative adsorption, on bare InP(110): H₂ dissociates at a bond to H", "sort": "dissociative adsorption", "process": "Steps of this sort occur in chemical vapour and atomic layer deposition. These molecules and this surface are one of many combinations that were calculated for comparison, and need not be a working process.", "equation": "H₂ → H* + H*", "notation": "A star marks what is bound to the surface.", "surface": "bare InP(110)", "molecules": ["H₂, hydrogen"], "series": [{"series": "on several surfaces: H₂ dissociates at a bond to H", "what_changes": "the surface", "here": "bare InP(110)"}, {"series": "on bare InP(110): HY dissociates at a bond to H", "what_changes": "the molecule HY", "here": "H₂"}], "method": {"slab": "The slab was cut from the bulk crystal, with 5 atomic layers and a bare, relaxed back. The lowest 2 are held. The cell has r²SCAN+rVV10's own lattice constants. For this record DFT relaxed all but the 24 held atoms of the slab's 60 (In₃₀P₃₀), in a periodic cell of 12.49 by 11.77 Å at 90° (1.47 nm²) that is 27.5 Å high.", "dft": "Plane-wave PAW DFT in our DFT code, with a cutoff of 510 eV (around which the plane waves fade out), a 2×2 mesh of k-points shifted from Γ by 0.5 and 0.5 of a step, Gaussian smearing of 0.01 eV and a dipole correction. Each gas is one molecule in a box, at the same cutoff. Structures were converged on r²SCAN+rVV10's own forces, to 0.03 eV/Å unless a doubt says otherwise, by our optimiser, in which a learned potential only chooses the next point. Each energy is then a single point with a search for lower electronic states, magnetic ones included. The values in HSE06-D3(BJ), rev-vdW-DF2, RPBE and ωB97M-V are such single points on r²SCAN+rVV10's structures, and not those methods' own minima or saddles. RPBE has no dispersion term, so can put a state that dispersion binds, as it does a large adsorbed molecule, far too high.", "search": "Paths were searched with the potential PET-MAD (PET-MAD-S 1.6, learned from r²SCAN without spin), with D3(BJ) added. From 2 choices of reacting atoms it relaxed 194 poses with the bonds half made, tried to climb from 6 of them to saddles, and drove the bonds from 20 other starts, and found 26 paths, repeats included. The choices were of these sorts: with the molecule's H brought to a P atom bonded to three In, and its H to an In atom bonded to three P, across the bond between those; with the molecule's H brought to a P atom bonded to four In, and its H to an In atom bonded to three P, across the bond between those. A second learned potential made 124 further searches for saddles and relaxed 200 poses of the adsorbed gas. The path that is given began as the second potential's proposal. 3 of the lowest paths were then tried in DFT. The record gives one that runs downhill from the gas if there is one, and otherwise the lowest, preferring those without side reactions. Each saddle has a negative curvature in DFT, and was followed down on both sides. A lower path, or another reaction altogether, may exist. Any barrier between the gas and the path's start wasn't searched for in DFT.", "zero_point_terms": "They are harmonic, from the vibrations of 8 atoms at and around the reacting bonds, with all the others held. Each is for r²SCAN+rVV10's own states, and needn't suit a method whose value is between others.", "warnings": "The optimiser's points go through the program's interface for dynamics, which can warn of a trajectory's energy whenever the search jumps to an unrelated structure. A real change of electronic state at a given structure shows against its single point, and is then listed as a doubt."}, "known_errors": ["This sort of step missed our check against measurements. Against 2 measured activation energies of water's and methanol's sticking on Si(001), with zero-point terms added, r²SCAN+rVV10 was off by 0.45 eV on average (123% of their mean size), and too low in each. On the same structures the error was 0.27 eV (74%) in HSE06-D3(BJ), 0.33 eV (92%) in rev-vdW-DF2, 0.15 eV (40%) in RPBE. An apparent activation energy of sticking is only a rough measure of the saddle's energy from the gas. No precursor was checked.", "In 97 random steps of this kind, searched with one potential, a second search with twice the tries found a path more than 0.1 eV lower, or one with no barrier, in 16, where barriers averaged 0.9 eV. Three slower ones hadn't ended, and neither search can find a mechanism that wasn't among its routes.", "On our structures, mostly of non-metals, VASP's single points repeated 133 of r²SCAN+rVV10's barriers to 0.008 eV on average (1% of their mean size), and 159 reaction energies to 0.012 eV (1%). A finer k-mesh moved such values by under 0.01 eV on average (under 1%), and by 0.17 eV at most.", "Energies are electronic ones, extrapolated to no smearing, with no zero-point, thermal or entropy terms and no spin–orbit coupling. They hold for this slab and coverage, and the slab's size wasn't varied for this case."], "reacting_bonds": {"site_and_mechanism": "with the molecule's H brought to a P atom bonded to three In, and its H to an In atom bonded to three P, across the bond between those", "bonds_to_form": ["H62–P60", "H61–In50"], "bonds_to_break": ["H62–H61"], "bonds_free_to_break_or_stay": ["P60–In50"]}, "outcome": "One saddle was found on the path.", "values": [{"quantity": "barrier", "definition": "The energy of the saddle less that of the path's start.", "eV": {"r²SCAN+rVV10": 1.46, "HSE06-D3(BJ)": 1.51, "rev-vdW-DF2": 1.48, "RPBE": 1.52, "ωB97M-V": 1.7}, "agreement": "The slab's 4 methods with dispersion span 0.24 eV, or 16% of r²SCAN+rVV10's value.", "zero_point_term_to_add_eV": {"r²SCAN+rVV10": -0.04}}, {"quantity": "saddle's energy from the gas", "definition": "The energy of the saddle less that of the reactants apart. It's negative where the saddle lies below the gas's level.", "eV": {"r²SCAN+rVV10": 1.36, "HSE06-D3(BJ)": 1.39, "rev-vdW-DF2": 1.41, "RPBE": 1.57, "ωB97M-V": 1.58}, "agreement": "The slab's 4 methods with dispersion agree on the sign, and span 0.22 eV, or 16% of r²SCAN+rVV10's value. RPBE, without dispersion, has the same sign as r²SCAN+rVV10.", "zero_point_term_to_add_eV": {"r²SCAN+rVV10": 0.02}}, {"quantity": "reverse barrier", "definition": "The energy of the saddle less that of the path's end.", "eV": {"r²SCAN+rVV10": 1.21, "HSE06-D3(BJ)": 1.3, "rev-vdW-DF2": 1.16, "RPBE": 1.09, "ωB97M-V": 1.5}, "agreement": "The slab's 4 methods with dispersion span 0.34 eV, or 28% of r²SCAN+rVV10's value.", "zero_point_term_to_add_eV": {"r²SCAN+rVV10": -0.09}}, {"quantity": "largest rise", "definition": "Each method's own largest rise from one state to a later one, between the reactants and the products, among the states that it calculated. In r²SCAN+rVV10 it's from the path's start to the saddle.", "eV": {"r²SCAN+rVV10": 1.46, "HSE06-D3(BJ)": 1.51, "rev-vdW-DF2": 1.48, "RPBE": 1.57, "ωB97M-V": 1.7}, "agreement": "The slab's 4 methods with dispersion span 0.24 eV, or 16% of r²SCAN+rVV10's value.", "zero_point_term_to_add_eV": {"r²SCAN+rVV10": -0.04}}, {"quantity": "adsorption energy", "definition": "The energy of the path's start less that of the reactants apart. It's negative where the gas binds, before it reacts. Only places near the reacting sites were searched.", "eV": {"r²SCAN+rVV10": -0.1, "HSE06-D3(BJ)": -0.12, "rev-vdW-DF2": -0.07, "RPBE": 0.05, "ωB97M-V": -0.12}, "agreement": "The slab's 4 methods with dispersion agree on the sign, and span 0.05 eV. RPBE, without dispersion, has the opposite sign to r²SCAN+rVV10.", "zero_point_term_to_add_eV": {"r²SCAN+rVV10": 0.06}}, {"quantity": "reaction energy", "definition": "The energy of the path's end less that of the reactants apart. It's negative where the step releases energy. The product is the minimum in which this path ends, and may not be the lowest.", "eV": {"r²SCAN+rVV10": 0.16, "HSE06-D3(BJ)": 0.09, "rev-vdW-DF2": 0.25, "RPBE": 0.48, "ωB97M-V": 0.07}, "agreement": "The slab's 4 methods with dispersion agree on the sign, and span 0.18 eV, or 112% of r²SCAN+rVV10's value. RPBE, without dispersion, has the same sign as r²SCAN+rVV10.", "zero_point_term_to_add_eV": {"r²SCAN+rVV10": 0.11}}, {"quantity": "reaction energy to the lowest product found", "definition": "The same equation's energy, to the lowest product of a separate search over sites and conformers, which a learned potential proposed and DFT relaxed. No path to that product was calculated. This case's series take this value. Its route or site, before it relaxed: with the molecule's H brought to a P atom bonded to three In, and its H to an In atom bonded to three P, across the bond between those. In it In50 is bonded to H61, P56, P44 and P60; P60 is bonded to H62, In54, In37 and In50; H61 is bonded to In50; H62 is bonded to P60.", "eV": {"r²SCAN+rVV10": -0.28, "HSE06-D3(BJ)": -0.35, "rev-vdW-DF2": -0.17, "RPBE": -0.01, "ωB97M-V": -0.38}, "agreement": "The slab's 4 methods with dispersion agree on the sign, and span 0.21 eV, or 75% of r²SCAN+rVV10's value."}], "rate_constants": {"about": "log₁₀ of rates in s⁻¹ over one saddle at one site, by harmonic transition-state theory. Each takes its method's energies, and r²SCAN+rVV10's quantum vibrations of the atoms that the zero-point terms cover, with those under 50 cm⁻¹ raised to that. The spread is that of the methods with dispersion. It isn't the whole error, since tunnelling, other paths, anharmonic motion and the other atoms' entropy are left out. None is given where a barrier is too low for the theory, or from a molecule that the method binds by under 3kT. They haven't been checked against measurements, and aren't rates of growth or etching.", "tables": [{"of": "From the gas over the saddle. It's for a free site and an ideal gas at 1 Torr, and holds while adsorbed molecules mostly desorb again. None is given where they would mostly fill the site.", "rates": [{"celsius": 100, "log10_per_second": {"r²SCAN+rVV10": -13.9, "HSE06-D3(BJ)": -14.3, "rev-vdW-DF2": -14.5, "RPBE": -16.7, "ωB97M-V": -16.8}, "spread_in_decades": 2.9}, {"celsius": 200, "log10_per_second": {"r²SCAN+rVV10": -10.1, "HSE06-D3(BJ)": -10.4, "rev-vdW-DF2": -10.6, "RPBE": -12.3, "ωB97M-V": -12.4}, "spread_in_decades": 2.3}, {"celsius": 300, "log10_per_second": {"r²SCAN+rVV10": -7.6, "HSE06-D3(BJ)": -7.9, "rev-vdW-DF2": -8.1, "RPBE": -9.5, "ωB97M-V": -9.5}, "spread_in_decades": 1.9}, {"celsius": 400, "log10_per_second": {"r²SCAN+rVV10": -5.9, "HSE06-D3(BJ)": -6.1, "rev-vdW-DF2": -6.2, "RPBE": -7.4, "ωB97M-V": -7.5}, "spread_in_decades": 1.6}]}, {"of": "Backwards from the path's end over the saddle.", "rates": [{"celsius": 100, "log10_per_second": {"r²SCAN+rVV10": -2.3, "HSE06-D3(BJ)": -3.5, "rev-vdW-DF2": -1.7, "RPBE": -0.7, "ωB97M-V": -6.3}, "spread_in_decades": 4.6}, {"celsius": 200, "log10_per_second": {"r²SCAN+rVV10": 0.9, "HSE06-D3(BJ)": 0.0, "rev-vdW-DF2": 1.4, "RPBE": 2.2, "ωB97M-V": -2.3}, "spread_in_decades": 3.7}, {"celsius": 300, "log10_per_second": {"r²SCAN+rVV10": 3.0, "HSE06-D3(BJ)": 2.2, "rev-vdW-DF2": 3.4, "RPBE": 4.1, "ωB97M-V": 0.4}, "spread_in_decades": 3.0}, {"celsius": 400, "log10_per_second": {"r²SCAN+rVV10": 4.5, "HSE06-D3(BJ)": 3.8, "rev-vdW-DF2": 4.8, "RPBE": 5.4, "ωB97M-V": 2.3}, "spread_in_decades": 2.5}]}]}, "states": {"about": "All of these are r²SCAN+rVV10's, unless a key names another method. An atom's number is its place in the cell, and a bonded neighbour is any atom within about 1.3 times the sum of the covalent radii, which at a saddle can be a mere contact. Energies count from the surface before the step, with any arriving gas far away. An imaginary wavenumber is from DFT's curvature along a direction that the optimiser's model gave, so its size is a lower limit. Stiff vibrations are the harmonic ones above 1300 cm⁻¹, of the atoms around the reacting bonds alone. A slab's gap and edges are those of the whole thin slab at its k-points, surface states and underside included, so they aren't the material's own. Those points omit Γ, so they can overstate even the slab's gap, and serve only to compare states. Where a molecule has no bound empty level, its LUMO is a state of its box. The dipole is the whole cell's, and is positive where its positive end is on top.", "in_order": [{"state": "the surface before the step", "is": "a minimum", "lengths_Å": {"P60–In50": 2.51}, "bonded_neighbours_Å": {"In50": "P60 2.51, P56 2.51, P44 2.52", "P60": "In50 2.51, In54 2.51, In37 2.57"}, "bader_charges_e": {"In50": 0.87, "P60": -0.82}, "gap_eV": {"r²SCAN+rVV10": 1.87, "HSE06-D3(BJ)": 2.25}, "band_edges_from_the_vacuum_eV": {"r²SCAN+rVV10": {"highest_filled": -5.66, "lowest_empty": -3.79}, "HSE06-D3(BJ)": {"highest_filled": -5.86, "lowest_empty": -3.61}}, "dipole_e_Å": 0.0}, {"state": "the arriving gas", "is": "a molecule of H₂", "lengths_Å": {"H62–H61": 0.74}, "stiff_vibrations_per_cm": [4432], "bonded_neighbours_Å": {"H61": "H62 0.74", "H62": "H61 0.74"}, "bader_charges_e": {"H61": 0.0, "H62": 0.0}, "homo_lumo_gap_eV": {"r²SCAN+rVV10": 10.91, "HSE06-D3(BJ)": 11.49}}, {"state": "the path's start", "is": "a minimum", "energy_eV": -0.1, "lengths_Å": {"H62–P60": 3.75, "H61–In50": 2.84, "H62–H61": 0.75, "P60–In50": 2.51}, "stiff_vibrations_per_cm": [4318], "bonded_neighbours_Å": {"In50": "P56 2.51, P60 2.51, P44 2.52", "P60": "In54 2.51, In50 2.51, In37 2.57", "H61": "H62 0.75", "H62": "H61 0.75"}, "bader_charges_e": {"In50": 0.9, "P60": -0.83, "H61": 0.01, "H62": -0.01, "sum over the atoms from the gas": 0.0}, "gap_eV": {"r²SCAN+rVV10": 1.87, "HSE06-D3(BJ)": 2.25}, "dipole_e_Å": 0.05}, {"state": "the saddle", "is": "a saddle", "energy_eV": 1.36, "lengths_Å": {"H62–P60": 1.71, "H61–In50": 1.88, "H62–H61": 1.14, "P60–In50": 2.91}, "angles_deg": {"H61–H62–P60": 169, "In50–P60–H62": 42, "H62–H61–In50": 79, "P60–In50–H61": 69}, "imaginary_wavenumber_per_cm": 1253, "stiff_vibrations_per_cm": [1469], "bonded_neighbours_Å": {"In50": "H61 1.88, H62 2.00, P56 2.48, P44 2.49, P60 2.91", "P60": "H62 1.71, In54 2.50, In37 2.56, In50 2.91", "H61": "In50 1.88", "H62": "P60 1.71, In50 2.00"}, "bader_charges_e": {"In50": 0.96, "P60": -0.78, "H61": -0.31, "H62": 0.06, "sum over the atoms from the gas": -0.25}, "gap_eV": {"r²SCAN+rVV10": 1.86, "HSE06-D3(BJ)": 2.25}, "dipole_e_Å": -0.05}, {"state": "the path's end", "is": "a minimum", "energy_eV": 0.16, "lengths_Å": {"H62–P60": 1.42, "H61–In50": 1.72, "H62–H61": 3.81, "P60–In50": 2.72}, "stiff_vibrations_per_cm": [1782, 2362], "bonded_neighbours_Å": {"In50": "H61 1.72, P56 2.52, P44 2.59, P60 2.72", "P60": "H62 1.42, In54 2.54, In37 2.57, In50 2.72", "H61": "In50 1.72", "H62": "P60 1.42"}, "bader_charges_e": {"In50": 1.0, "P60": -0.18, "H61": -0.32, "H62": -0.51, "sum over the atoms from the gas": -0.84}, "gap_eV": {"r²SCAN+rVV10": 1.9, "HSE06-D3(BJ)": 2.29}, "dipole_e_Å": 0.02}]}, "structures": {"about": "Positions in Å of the reacting groups and the atoms that hold them, with the vacuum along +z. The slab is periodic in its plane, so two bonded atoms may be printed a cell apart. The minima and saddles are r²SCAN+rVV10's.", "the path's start": "In37 2.08 8.81 12.55; P44 4.16 4.41 12.46; In50 4.17 6.29 14.14; In54 0.00 6.30 14.13; P56 6.25 7.54 14.78; P60 2.08 7.54 14.78; H61 4.45 4.28 16.14; H62 3.91 4.71 16.43", "the saddle": "In37 2.13 8.77 12.54; P44 4.15 4.39 12.41; In50 4.43 6.03 14.27; In54 -0.04 6.34 14.14; P56 6.27 7.60 14.80; P60 2.02 7.58 14.81; H61 3.53 5.39 15.79; H62 2.82 6.20 15.44", "the path's end": "In37 2.08 8.89 12.43; P44 4.22 4.43 12.52; In50 4.46 5.77 14.73; In54 -0.24 6.21 14.12; P56 6.24 7.56 14.82; P60 2.13 7.10 14.27; H61 4.18 4.77 16.10; H62 2.27 6.23 13.15"}, "run_times": ["search for the step's paths with the learned potential PET-MAD and D3(BJ) (62 atoms): 850 s on 16 vCPUs (AMD EPYC).", "first guesses at the step's saddles with the learned potential PET-MAD and D3(BJ) (62 atoms): 118 s on 16 vCPUs (AMD EPYC).", "searches for saddles and their ends with a learned potential, and not DFT, 3 runs (62 atoms): 3 to 23 s each on one shared H100.", "turning groups about their bonds, with no energies: 2 s on 4 vCPUs (AMD EPYC).", "relaxations with a learned potential, and not DFT, 2 runs (62 atoms): 16 to 48 s each on one shared H100.", "checks of the proposed structures with the learned potential PET-MAD and D3(BJ), 2 runs (62 atoms): 19 to 35 s each on 8 vCPUs (Intel Xeon).", "r²SCAN+rVV10 relaxation in our DFT code, with the learned potential PET-MAD choosing the steps, 7 runs (60 to 62 atoms): 41 to 190 s each on 16 vCPUs (AMD EPYC, Intel Xeon).", "r²SCAN+rVV10 single point in our DFT code, with a search for lower electronic states, 10 runs (60 to 62 atoms): 88 to 293 s each on 16 vCPUs (AMD EPYC, AMD EPYC 9755, Intel Xeon, Intel Xeon Platinum 8488C).", "r²SCAN+rVV10 relaxation of a molecule in our DFT code, with the learned potential PET-MAD choosing the steps (2 atoms): 11 s on 8 vCPUs (AMD EPYC).", "r²SCAN+rVV10 single point of a molecule in our DFT code, with a search for lower electronic states (2 atoms): 13 s on 8 vCPUs (AMD EPYC).", "r²SCAN+rVV10 search for saddles and their ends in our DFT code, with the learned potential PET-MAD choosing the steps (62 atoms): 610 s on 16 vCPUs (AMD EPYC).", "search for the lowest product with the learned potential PET-MAD and D3(BJ) (62 atoms): 201 s on 16 vCPUs (AMD EPYC).", "rev-vdW-DF2 single point in our DFT code, with a search for lower electronic states, 2 runs (60 to 62 atoms): 63 to 206 s each on 16 vCPUs (AMD EPYC, Intel Xeon).", "RPBE single point in our DFT code, with a search for lower electronic states, 2 runs (60 to 62 atoms): 59 to 69 s each on 16 vCPUs (AMD EPYC, Intel Xeon).", "HSE06-D3(BJ) single point in our DFT code, with a search for lower electronic states (62 atoms): 20 s on one H100.", "ωB97M-V single point in our DFT code, with a search for lower electronic states, 2 runs (60 to 62 atoms): 4,261 to 5,332 s each on 16 vCPUs (AMD EPYC 9755, Intel Xeon).", "rev-vdW-DF2 single point of a molecule in our DFT code, with a search for lower electronic states (2 atoms): 9 s on 8 vCPUs (AMD EPYC).", "RPBE single point of a molecule in our DFT code, with a search for lower electronic states (2 atoms): 5 s on 8 vCPUs (AMD EPYC).", "HSE06-D3(BJ) single point of a molecule in our DFT code, with a search for lower electronic states (2 atoms): 15 s on 8 vCPUs (AMD EPYC).", "ωB97M-V single point of a molecule in our DFT code, with a search for lower electronic states (2 atoms): 31 s on 8 vCPUs (AMD EPYC).", "HSE06-D3(BJ) single point in our DFT code, with a search for lower electronic states (60 atoms): 15 s on one H200.", "rev-vdW-DF2 single points on 3 structures in our DFT code, with a search for lower electronic states (62 atoms): 374 s on 16 vCPUs (Intel Xeon).", "RPBE single points on 3 structures in our DFT code, with a search for lower electronic states (62 atoms): 198 s on 16 vCPUs (Intel Xeon).", "HSE06-D3(BJ) single points on 3 structures in our DFT code, with a search for lower electronic states (62 atoms): 86 s on one H100.", "ωB97M-V single points on 3 structures in our DFT code, with a search for lower electronic states (62 atoms): 173 s on one H100.", "r²SCAN+rVV10 force constants by finite differences in our DFT code, 4 runs (60 to 62 atoms): 321 to 1,101 s each on 16 vCPUs (AMD EPYC, Intel Xeon).", "r²SCAN+rVV10 force constants by finite differences in our DFT code (2 atoms): 19 s on 8 vCPUs (AMD EPYC)."]}